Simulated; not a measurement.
{"formula": "La2Pd3Al9", "space_group": "C2/c", "property": "plasma frequency and Fermi velocity", "method": {"name": "r²SCAN", "program": "The DFT code and BoltzTraP2 26.3.1", "known_error": "In our tests on 28 metals, its plasma frequencies missed the measured ones by 13% in the median and were mostly too high, most of all in the magnets Fe and FeSn, at 1.7 and 2.6 times the measured."}, "notes": ["BoltzTraP2 interpolated the bands from 6460 irreducible k-points. The sums over the Fermi surface are at 300 K, without spin–orbit coupling. The plasma frequency is Drude's, unscreened. All electrons are taken to have one mean free path λ, which isn't calculated. Correlations that make electrons heavier are left out."], "structure": {"cell": {"a": 13.483, "b": 7.732, "c": 10.634, "beta": 114.77}, "sites": [["La", "8f", 0.1692, 0.0844, 0.2504], ["Pd", "4c", 0.25, 0.25, 0], ["Pd", "8f", 0.085, 0.2434, 0.5002], ["Al", "4e", 0, 0.3775, 0.25], ["Al", "8f", 0.0594, 0.0889, 0.9277], ["Al", "8f", 0.0978, 0.4164, 0.0469], ["Al", "8f", 0.1006, 0.3192, 0.7473], ["Al", "8f", 0.2226, 0.4201, 0.4294]], "relaxed_in": "r²SCAN", "starting_structure": "a calculated one from the Alexandria database"}, "values": {"plasma_frequency_eV": 1.96, "rms_fermi_velocity_1e5_m_per_s": 2.5, "resistivity_times_mean_free_path_1e-16_ohm_m2": 36.2, "lowest_plasma_frequency_eV": 1.69, "highest_plasma_frequency_eV": 2.23, "resistivity_times_mean_free_path_along_best_axis_1e-16_ohm_m2": 28.5, "resistivity_times_mean_free_path_along_worst_axis_1e-16_ohm_m2": 47.6}, "ground_state": {"method": "r²SCAN", "program": "dft", "energy_above_hull_meV_per_atom": 21, "magnetic_order": "none"}, "notes_on_the_results": {"notes": ["The plasma frequency is 2.23 eV at 12° from [101], 1.91 along b and 1.69 at 2° from [10−1], with a root mean square of 1.96. On their own k-mesh, these sums have 0.42 states per eV and atom at the Fermi level.", "The resistivity times λ is 28.5 × 10⁻¹⁶ Ω m² at 13° from [101], 37.3 along b and 47.6 at 2° from [10−1], with a harmonic mean of 36.2."]}, "run_times": {"this_property": ["r²SCAN single point with band energies, 22 runs (28 atoms, 100 k-points): from 21 s (bands at 46 k-points) to 2.0 min (bands at 769 k-points) on 16 vCPUs (AMD EPYC), summing to 26 min.", "BoltzTraP2, band interpolation and Boltzmann transport, 5 runs (28 atoms): from 4 s (9 bands, 46 irreducible k-points) to 22 s (10 bands, 2,307 irreducible k-points) on 4 vCPUs (AMD EPYC), summing to 41 s.", "BoltzTraP2, band interpolation and Boltzmann transport (28 atoms, 10 bands, 6,460 irreducible k-points): 2.2 min on 32 vCPUs (AMD EPYC).", "Together these used 8.1 vCPU-hours."]}}